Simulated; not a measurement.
{"title": "Solution and diffusion of Ar in amorphous Ti₃₅Si₂₂N₄₃", "host": "amorphous Ti₃₅Si₂₂N₄₃", "guest": "Ar", "method": "Plane-wave PAW DFT in VASP 6.6.1, as means over periodic cells of 100 to 120 atoms that learned potentials quenched. The learned potential PET-MAD-S 1.6 mapped the guest's sites and hops. r²SCAN chose among them, and relaxed the lowest site and the highest saddle. PBEsol and RPBE are single points on those structures, scaled to their own volumes of the host, and may themselves prefer others. The searches, relaxations and vibrations used 400 eV, the k-point (¼, ¼, ¼), Gaussian smearing of 0.15 eV and, for most elements, cheaper PAW files. The final single points used 500 eV, a shifted 2×2×2 mesh and smearing of 0.1 eV, extrapolated to none, with the files N_GW_new, Si, Ar_GW, Ti_sv. Atoms were moved without spin. r²SCAN's final run was repeated from starting moments for the glass alone, and for another structure if that or a rough test of its own gained over 0.01 eV. The lower counts, and the other methods have no spin. r²SCAN favours moments, so a few μB in a cell needn't mean that the real glass is magnetic. The potential's own forces on the glass alone were subtracted from it, and we added weak springs against the glass's rearrangements, which it puts too low. Sites and tops were ranked by DFT's single points, less the potential's estimate of their further relaxation, and it also chose the steps of DFT's relaxations. The highest saddle was converged on DFT's forces, has a negative curvature along its mode, and was relaxed to both sides. The energies of the other sites and tops are r²SCAN's single points at structures that the potential relaxed, and so are too high, and can lie over the converged saddle. The chain's neighbours and jumps are all the potential's, and its sample of places is spread evenly over the potential's ranking.", "lab_check": "This sort of case hasn't been checked against measurements. For H in metallic glasses, the same calculation mostly gave barriers that were too high, by 30 to 80%, and too low a D.", "known_errors": "Six cells with H, O or F were repeated in r²SCAN in four ways: on a 3×3×3 mesh, at 600 eV with more exact PAW files, relaxed on the final settings, and in a second program (our DFT code). The activation energy of diffusion moved by at most 0.08 eV or 6%, and the solution energy by at most 0.03 eV or 14% for H, and 0.11 eV or 3% for O and F. The search can err by more. A harder map, from another seed, changed neither energy in three cells with H. In six with O or F it left the solution energy alone, and changed the activation energy by −7 to +3%, or once by −13% through a fall of the glass's own. In three with Cl it moved the solution energy by −0.9 to +0.2 eV (up to 70%), and the activation energy by −8 to +39%. Relaxing four more sites in DFT gave a lower total energy in 2 of 12 cells with O or F, by 8 and 24% of the activation energy, perhaps through falls of the glass's own. No other guest had these tests. They came before a further search, with the guest in each host atom's place, which a cell names if it had it. Between the cells of one glass, the activation energy of diffusion has a standard deviation of about 15%. The solution energy's is 0.06 eV for H in alloys and 0.2 eV in nitrides and carbides (of a typical 0.4 eV), 0.2 to 0.3 eV for N, O and F (about 10%), 0.3 to 0.4 eV for B, C and Cl (35 to 50%), and 0.2, 0.45 and 0.7 eV for He, S and Ar (about 20%). Br's is 0.7 eV, as large as its typical value. A smaller difference between two hosts may be chance.", "the_host": {"cells": "3 periodic cells with no surface, chosen from four or five for a low energy and no strong Bragg peak, though so small a cell can be partly ordered or demixed. Learned potentials quenched them from the melt (NEP89, under 1 GPa, at about 90 K/ps; PET-MAD-S 1.6 at about 200 K/ps), with springs to keep hot anions from pairing. The learned PET-MAD-S 1.6 annealed each briefly and kept whichever of 470 or more local disturbances, swaps of unlike atoms among them, lowered it, and r²SCAN relaxed it to about zero stress, in our DFT code, which also gave its density and modulus. Such a glass can still settle further, and a deposited film can be more porous, less pure or crystalline.", "atoms_in_a_cell": {"N": 50, "Si": 26, "Ti": 40}, "density_g_cm3": 4.0, "rough_bulk_modulus_GPa": 170.0, "N_within_2.2_Å_of_a_Si_by_cell": [2.0, 2.1, 1.8]}, "definitions": "The guest is one added, neutral atom in a cell of fixed size. No atom is taken out, so a slow reaction with the film could end lower. Its solution energy is that of the lowest site found, over the glass and one atom's share of Ar gas, in the same method. The activation energy of permeation is that of the highest saddle on the lowest chain of hops found that repeats without end, in whichever direction is easiest, from the same zero, and can be negative. That of diffusion is the difference of the two. Both are for a dilute guest that has found the lowest site, with no pores, surfaces or other guests, and none of the three includes vibrations. A chain restores the glass once in each period, so any easier way that leaves it changed, as by trading places with its atoms, is missed. Sites at which the potential shows that the glass has had a fall of its own aren't used. Where DFT still finds that the glass's moves at the site or the saddle lower it without the guest, that energy counts from the lower glass. The guest's own damage can hide such a fall, and none is taken out of the total energies of the chain and the other places. Vibrations are the guest's own, harmonic, with the host held, and at the saddle the two highest count. All three can be real there, since the unstable mode also moves the host. A zero-point term is to be added to its energy. D can be off by several orders of magnitude, and by most when cold. It's the chain's mean squared jump times the quantum harmonic rate from the lowest site over the highest saddle, with no tunnelling, no other sites filled and no other saddles. Its mean over the cells is geometric. A partial volume comes from the rise in pressure and the host's rough bulk modulus, and so does the estimated change at a relaxed volume, which isn't included in any value. Neighbours are at most 15% farther than the nearest atom, or 28% once each distance is divided by the sum of the two covalent radii. atoms_near gives the x, y and z from the guest, in Å, of the atoms within 3.4 Å. Charges are Bader's.", "means_over_the_cells": {"solution_energy_eV": {"r²SCAN": 2.24, "PBEsol": 1.87, "RPBE": 2.62}, "activation_energy_of_permeation_eV": {"r²SCAN": 7.53, "PBEsol": 6.87, "RPBE": 7.47}, "activation_energy_of_diffusion_eV": {"r²SCAN": 4.6, "PBEsol": 4.05, "RPBE": 4.16}, "zero-point_terms_eV": {"r²SCAN": {"solution_energy": 0.03, "activation_energy_of_permeation": 0.04, "activation_energy_of_diffusion": 0.0}}, "log10_of_D_in_m²_per_s": {"25 °C": {"r²SCAN": -85.1, "PBEsol": -75.8, "RPBE": -77.6, "spread": 9.3}, "100 °C": {"r²SCAN": -69.4, "PBEsol": -62.0, "RPBE": -63.5, "spread": 7.4}, "400 °C": {"r²SCAN": -41.8, "PBEsol": -37.6, "RPBE": -38.4, "spread": 4.1}}, "log10_of_the_ideal_gas's_pressure_in_bar_that_half_fills_the_lowest_site": {"25 °C": {"r²SCAN": 44.5, "PBEsol": 38.2, "RPBE": 51.0, "spread": 12.8}, "100 °C": {"r²SCAN": 36.9, "PBEsol": 31.8, "RPBE": 42.0, "spread": 10.2}, "400 °C": {"r²SCAN": 23.2, "PBEsol": 20.5, "RPBE": 26.1, "spread": 5.7}}}, "methods_agree_on_the_sign_of": {"solution_energy": true, "activation_energy_of_permeation": true}, "methods'_spread_as_a_%_of_the_activation_energy_of_diffusion": 12, "by_cell": {"cell 1": {"search": "On the potential, 220 starts, 100 shakes of the lower sites and 538 rough paths gave sites at 74 places over 1 Å apart, and 46 saddles. No saddles were found to join 20 of the paths that were refined, which count by their highest points. In its further search for the lowest site, 1384 starts had the guest in a host atom's place, and that atom in a hole beside it.", "solution_energy_eV": {"r²SCAN": 2.93, "PBEsol": 2.82, "RPBE": 3.32}, "activation_energy_of_permeation_eV": {"r²SCAN": 7.53, "PBEsol": 6.87, "RPBE": 7.47}, "activation_energy_of_diffusion_eV": {"r²SCAN": 4.6, "PBEsol": 4.05, "RPBE": 4.16}, "r²SCAN": {"lowest_site": {"neighbours_Å": "Ti 2.62, N 2.65, Si 2.72, N 2.75, N 2.77, Ti 2.99, Ti 3.00, N 3.01, Ti 3.10, Ti 3.26", "charge_e": -0.09, "cell's_moment_μB": {"with_the_guest": 0.0, "glass_alone": 2.04}, "wavenumbers_per_cm": "110, 208, 256", "partial_volume_Å³": 13.5, "estimated_change_at_a_relaxed_volume_eV": -0.09, "host's_largest_move_Å": "Si 2.26", "without_the_guest": "the glass relaxes to another state, at +0.50 eV on the searches' settings", "atoms_near": "Ti 1.42 -0.82 2.05; N -2.09 1.31 0.96; Si 0.61 -1.76 -1.98; N 2.43 -1.20 0.46; N 1.80 1.32 1.65; Ti -1.59 2.45 -0.61; Ti -2.99 -0.05 -0.27; N -2.13 -1.25 1.71; Si -1.84 0.33 2.36; N -2.23 0.79 -1.88; Ti -0.53 0.60 -3.00; N 0.27 3.14 -0.43; N -0.27 0.31 3.18; Ti 3.15 0.84 0.04"}, "highest_saddle": {"neighbours_Å": "Ti 2.49, N 2.51, Ti 2.52, Si 2.56, N 2.56, Si 2.63, N 2.68, N 2.68, N 2.78, Ti 3.00", "charge_e": -0.16, "cell's_moment_μB": {"with_the_guest": 1.01, "glass_alone": 2.04}, "wavenumbers_per_cm": "185, 281, 328", "partial_volume_Å³": 22.0, "estimated_change_at_a_relaxed_volume_eV": -0.22, "host's_largest_move_Å": "N 1.34", "without_the_guest": "the glass relaxes to another state, at +1.44 eV on the searches' settings", "atoms_near": "Ti -2.45 0.34 0.28; N -1.98 -0.85 -1.30; Ti -0.65 0.51 -2.39; Si 1.96 -0.17 1.64; N 1.56 1.54 1.32; Si -0.63 -2.11 1.44; N 1.30 1.21 -2.01; N 0.95 -1.55 1.98; N -1.85 -0.98 1.83; N 2.82 -0.53 0.19; Si 1.65 -0.50 -2.38; Si 0.25 1.96 2.23; Ti -0.55 -2.16 -2.01; Si -1.16 2.63 -1.00; N -0.62 -3.01 -0.03; Ti 2.86 1.56 -0.54"}, "total_energies_over_the_lowest_site's_on_the_searches'_settings_eV": {"an_even_sample_of_the_places": [["2 N, 1 Si, 3 Ti", 1.27], ["6 N, 1 Si, 3 Ti", 2.27], ["2 N, 2 Ti", 2.98], ["2 N, 2 Si, 3 Ti", 3.39], ["1 N, 3 Ti", 3.8], ["1 N, 2 Si, 3 Ti", 4.74], ["4 N, 6 Ti", 4.18], ["2 N, 1 Si, 4 Ti", 5.26], ["1 N, 4 Ti", 4.9], ["3 N, 5 Ti", 5.63]], "one_period_of_the_chain": [{"from": "1 N, 2 Ti", "site_eV": 3.64, "jump_Å": 1.7, "through": "6 N, 3 Si, 3 Ti", "converged_saddle_eV": 4.69}, {"from": "6 N, 3 Si, 3 Ti", "site_eV": 3.64, "jump_Å": 2.2, "through": "5 N, 2 Si, 3 Ti", "rough_path's_top_eV": 4.13}, {"from": "3 N, 1 Si, 5 Ti", "site_eV": 0.27, "jump_Å": 0.1, "through": "3 N, 1 Si, 5 Ti", "top_eV": 0.4}, {"from": "4 N, 1 Si, 5 Ti", "site_eV": 0.44, "jump_Å": 2.6, "through": "3 N, 1 Si, 3 Ti", "rough_path's_top_eV": 3.63}, {"from": "2 N, 2 Si, 2 Ti", "site_eV": 3.51, "jump_Å": 0.9, "through": "2 N, 1 Si, 2 Ti", "top_eV": 3.57}, {"from": "2 N, 2 Ti", "site_eV": 3.54, "jump_Å": 1.5, "through": "1 N, 1 Si, 3 Ti", "top_eV": 3.85}, {"from": "2 N, 1 Si, 4 Ti", "site_eV": 3.01, "jump_Å": 0.2, "through": "3 N, 1 Si, 4 Ti", "top_eV": 3.07}, {"from": "4 N, 1 Si, 3 Ti", "site_eV": 2.93, "jump_Å": 1.3, "through": "4 N, 3 Ti", "rough_path's_top_eV": 3.97}, {"from": "4 N, 1 Si, 2 Ti", "site_eV": 3.14, "jump_Å": 1.8, "through": "4 N, 1 Si, 6 Ti", "top_eV": 3.44}, {"from": "3 N, 3 Ti", "site_eV": 3.22, "jump_Å": 0.4, "through": "3 N, 3 Ti", "top_eV": 3.32}, {"from": "2 N, 2 Ti", "site_eV": 2.98, "jump_Å": 2.2, "through": "2 N, 2 Ti", "top_eV": 2.97}, {"from": "4 N, 1 Si, 2 Ti", "site_eV": 1.31, "jump_Å": 0.1, "through": "4 N, 1 Si, 2 Ti", "top_eV": 1.28}, {"from": "4 N, 1 Si, 3 Ti", "site_eV": 0.79, "jump_Å": 3.4, "through": "4 N, 4 Si, 2 Ti", "top_eV": 4.07}, {"from": "1 N, 2 Si, 1 Ti", "site_eV": 3.83, "jump_Å": 1.6, "saddle": "none on the potential"}, {"from": "5 N, 2 Si, 2 Ti", "site_eV": 1.63, "jump_Å": 0.0, "through": "5 N, 2 Si, 2 Ti", "top_eV": 1.89}, {"from": "5 N, 2 Si, 2 Ti", "site_eV": 1.93, "jump_Å": 0.5, "through": "5 N, 1 Si, 2 Ti", "top_eV": 3.22}, {"from": "5 N, 1 Si, 2 Ti", "site_eV": 2.57, "jump_Å": 0.4, "through": "4 N, 1 Si, 2 Ti", "top_eV": 2.72}, {"from": "4 N, 1 Si, 2 Ti", "site_eV": 2.62, "jump_Å": 2.8, "through": "3 N, 1 Si, 2 Ti", "rough_path's_top_eV": 4.08}, {"from": "4 N, 1 Si, 3 Ti", "site_eV": 3.21, "jump_Å": 0.1, "saddle": "none on the potential"}, {"from": "4 N, 1 Si, 3 Ti", "site_eV": 3.1, "jump_Å": 1.1, "through": "4 N, 1 Si, 3 Ti", "rough_path's_top_eV": 3.19}, {"from": "3 N, 1 Si, 2 Ti", "site_eV": 2.75, "jump_Å": 1.6, "through": "4 N, 1 Si, 2 Ti", "rough_path's_top_eV": 2.77}, {"from": "3 N, 2 Si, 1 Ti", "site_eV": 2.35, "jump_Å": 0.6, "through": "1 N, 1 Ti", "top_eV": 3.89}]}}}, "cell 2": {"search": "On the potential, 220 starts, 100 shakes of the lower sites and 394 rough paths gave sites at 69 places over 1 Å apart, and 24 saddles. No saddles were found to join 17 of the paths that were refined, which count by their highest points. In its further search for the lowest site, 1380 starts had the guest in a host atom's place, and that atom in a hole beside it.", "solution_energy_eV": {"r²SCAN": 2.93, "PBEsol": 2.07, "RPBE": 3.21}, "no_activation_energy": "DFT converged no saddle at the highest top of the lowest chain. r²SCAN's single point at the potential's structure for that top lies 4.15 eV over the lowest site, in total energy on the searches' settings.", "r²SCAN": {"lowest_site": {"neighbours_Å": "N 2.68, N 2.69, Ti 2.69, N 2.74, Ti 2.97, N 3.01, Ti 3.01, Ti 3.03, N 3.04, N 3.05, Ti 3.05, Ti 3.44", "charge_e": -0.08, "cell's_moment_μB": {"with_the_guest": 1.99, "glass_alone": 1.87}, "wavenumbers_per_cm": "147, 205, 236", "partial_volume_Å³": 11.8, "estimated_change_at_a_relaxed_volume_eV": -0.07, "host's_largest_move_Å": "Ti 2.17", "without_the_guest": "the glass relaxes to another state, at +0.85 eV on the searches' settings", "atoms_near": "N 0.28 -0.50 2.61; N 1.81 1.99 -0.20; Ti -1.35 -0.49 -2.28; N -1.90 -1.81 -0.81; Ti 2.93 0.30 -0.41; N 0.55 -1.71 -2.41; Ti -3.00 -0.10 0.23; Ti -0.30 -2.86 -0.95; N -0.80 2.74 1.06; N 2.48 -1.76 -0.26; Ti -0.53 1.38 2.67; N -0.02 1.22 -2.88; N -2.60 0.99 -1.50; Si 0.62 3.18 0.22; N -2.43 0.54 2.20"}, "total_energies_over_the_lowest_site's_on_the_searches'_settings_eV": {"an_even_sample_of_the_places": [["6 N, 1 Si, 6 Ti", 0.88], ["4 N, 1 Si, 6 Ti", 2.08], ["2 N, 1 Si, 6 Ti", 2.75], ["1 N, 1 Si, 3 Ti", 3.23], ["4 Ti", 2.65], ["4 N, 6 Ti", 3.39], ["3 N, 4 Ti", 3.95], ["1 N, 3 Ti", 4.45], ["4 N, 3 Si, 4 Ti", 4.92], ["1 N, 1 Si, 3 Ti", 5.0]]}}}, "cell 3": {"search": "On the potential, 220 starts, 100 shakes of the lower sites and 594 rough paths gave sites at 56 places over 1 Å apart, and 47 saddles. No saddles were found to join 30 of the paths that were refined, which count by their highest points. Of its 170 minima, 3 weren't used, as the glass there had made a move that, on the potential, also lowers it without the guest. In its further search for the lowest site, 1349 starts had the guest in a host atom's place, and that atom in a hole beside it.", "solution_energy_eV": {"r²SCAN": 0.85, "PBEsol": 0.72, "RPBE": 1.34}, "no_activation_energy": "DFT converged no saddle at the highest top of the lowest chain. r²SCAN's single point at the potential's structure for that top lies 5.34 eV over the lowest site, in total energy on the searches' settings.", "r²SCAN": {"lowest_site": {"neighbours_Å": "Ti 2.83, N 2.90, N 2.91, N 3.03, Ti 3.15, N 3.21, Si 3.25, Ti 3.46", "charge_e": -0.07, "cell's_moment_μB": {"with_the_guest": 0.0, "glass_alone": 0.0}, "wavenumbers_per_cm": "57, 139, 180", "partial_volume_Å³": 9.5, "estimated_change_at_a_relaxed_volume_eV": -0.03, "host's_largest_move_Å": "Si 0.70", "without_the_guest": "the glass relaxes to another state, at -0.01 eV on the searches' settings", "atoms_near": "Ti 2.57 -0.73 -0.93; N -2.51 1.37 -0.47; N 2.61 -0.78 1.01; N -0.03 2.94 0.72; Ti -1.21 2.80 -0.79; N -0.90 1.74 -2.54; Si -3.24 0.06 0.34; Si -0.37 -3.27 0.04; N -2.75 -0.81 1.77"}, "total_energies_over_the_lowest_site's_on_the_searches'_settings_eV": {"an_even_sample_of_the_places": [["5 N, 1 Si, 6 Ti", 2.36], ["1 Ti", 2.89], ["5 N, 1 Si, 5 Ti", 3.89], ["4 N, 3 Ti", 4.2], ["2 N, 2 Si, 2 Ti", 4.6], ["2 N, 1 Si, 3 Ti", 4.61], ["5 N, 1 Si, 4 Ti", 5.56], ["5 N, 4 Ti", 6.33], ["4 N, 5 Ti", 6.16], ["1 N, 1 Si, 3 Ti", 7.08]]}}}}, "doubts": ["Some of these results are doubtful; see the notes after them."], "notes_on_the_results": {"doubts": ["In cell 1, at the lowest site one of the host's Si atoms has moved 2.3 Å, to another place. The search can miss lower sites of that sort, and the way to this one wasn't calculated.", "In cell 1, the motion across the highest saddle is chiefly that of the host's atoms, so the guest's own vibrations give a poor prefactor.", "In cell 2, at the lowest site one of the host's Ti atoms has moved 2.2 Å, to another place. The search can miss lower sites of that sort, and the way to this one wasn't calculated.", "The mean activation energies are over only 1 of the 3 cells."]}, "run_times": ["r²SCAN relaxation of the glass alone, in VASP, 3 runs (116 atoms): 669 to 1,014 s each on 16 vCPUs (AMD EPYC, Intel Xeon).", "a map of the guest's sites and hops on the learned potential PET-MAD-S 1.6, 3 runs (117 atoms): 4,301 to 8,981 s each on 32 vCPUs (AMD EPYC).", "r²SCAN single points, relaxations and vibrations at the guest's sites, in VASP, 7 runs (117 atoms): 791 to 3,559 s each on 32 vCPUs (AMD EPYC, Intel Xeon).", "final r²SCAN single point without spin, in VASP, 9 runs (116 to 117 atoms): 695 to 1,887 s each on 32 vCPUs (AMD EPYC, Intel Xeon).", "final r²SCAN single point with spin, in VASP, 7 runs (116 to 117 atoms): 2,607 to 4,265 s each on 32 vCPUs (AMD EPYC, Intel Xeon).", "r²SCAN single points with and without spin, in VASP, 6 runs (117 atoms): 627 to 1,148 s each on 16 vCPUs (AMD EPYC, Intel Xeon).", "final PBEsol single point without spin, in VASP, 9 runs (116 to 117 atoms): 246 to 503 s each on 32 vCPUs (AMD EPYC, Intel Xeon).", "final RPBE single point without spin, in VASP, 9 runs (116 to 117 atoms): 384 to 605 s each on 32 vCPUs (AMD EPYC, Intel Xeon).", "r²SCAN relaxation of the glass with its guest taken out, in VASP, 26 runs (116 atoms): 555 to 2,335 s each on 16 vCPUs (AMD EPYC, Intel Xeon).", "r²SCAN single points, saddles and vibrations along the guest's chains of hops, in VASP, 3 runs (117 atoms): 6,834 to 30,610 s each on 32 vCPUs (AMD EPYC).", "the guest in the host's atoms' places, on the learned potential PET-MAD-S 1.6, 3 runs (117 atoms): 1,846 to 3,751 s each on 32 vCPUs (AMD EPYC).", "r²SCAN single points of the guest's gas or crystal, in VASP (1 atoms): 42 s on 16 vCPUs (AMD EPYC).", "PBEsol single points of the guest's gas or crystal, in VASP (1 atoms): 31 s on 16 vCPUs (AMD EPYC).", "RPBE single points of the guest's gas or crystal, in VASP (1 atoms): 34 s on 16 vCPUs (AMD EPYC)."]}